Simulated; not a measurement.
{"formula": "Sr2CoTaO6", "space_group": "Fm-3m", "property": "point defect", "of": {"defect": "W on Ta's site"}, "method": {"name": "r²SCAN supercell at one k-point, searched from several starting structures in PBEsol, relaxed in VASP, given its energies by single points in our DFT code, corrected for its size, and set against HSE06's band edges", "program": "VASP 6.6.1 for the supercells' structures, with our DFT code for their energies, our DFT code for the band edges and the permittivity, and pydefect 0.10.1 for the correction", "known_error": "Twenty donors' levels were 0.15 eV from measured ones on average, but the seven deeper than 0.1 eV were 0.4 off and the worst 1.4; formation energies were 0.5 eV off for Schottky and Frenkel pairs, nearly all in halides, and a like calculation of neutral oxygen vacancies was 0.8 eV off. All those tests but the oxygen vacancies' had VASP's energies for the supercells, and not our DFT code's. The cells weren't relaxed again in our DFT code, which would usually change the energies only slightly. A capture's relaxation and emission peak are more sensitive to that."}, "notes": ["Charges from +1 to −1 were calculated, in a supercell of 60 atoms whose images lie 9.5 Å apart. There, at one mean-value k-point, away from Γ, VASP relaxed nine defect structures with PBEsol, and then, with r²SCAN, the best at each charge that the defect held. A relaxation stops, often at its first step in the second functional, once it is predicted to gain under 4 meV more in the first or 8 meV in the second, and that gain is counted. One that runs out of steps may have up to 50 meV left. The size correction (after Kumagai and Oba) uses a static permittivity of 21.", "Only the nearest neighbours are listed, so longer bonds may be left out. The host's Co may turn high-spin beside a defect, which wasn't sought, so lower states may have been missed. HSE06 may make the gap of a non-magnetic compound of Co far too wide, as it does pyrite's by over 1 eV, so levels may lie nearer one edge or both than is given. The edges' error also passes into the formation energies of charged states, and of those with a shallow or localised carrier.", "Spin–orbit coupling is left out, though it is strong in the 5d shell of W, so any level or spin that involves that shell is less sure.", "The remaining notes are on the crystal's structure and ground state.", "The gap in r²SCAN is typically 20 to 30% too narrow, by our tests."], "caution": "Some of these results are doubtful; see the notes after them.", "structure": {"cell": {"a": 7.765}, "sites": [["Sr", "8c", 0.25, 0.25, 0.25], ["Co", "4a", 0, 0, 0], ["Ta", "4b", 0.5, 0.5, 0.5], ["O", "24e", 0.2461, 0, 0]], "relaxed_in": "r²SCAN", "starting_structure": "a calculated one from the Open Quantum Materials Database"}, "values": {"host_band_gap_eV": 3.98, "stable_charges": [1, 0], "further_charges_may_be_stable": true, "transition_levels": [{"charges": "+1/0", "above_valence_band_eV": 3.27, "below_conduction_band_eV": 0.71, "kind": "electron localised at the defect"}], "formation_energy_with_fermi_level_at_valence_band_top_eV": {"+1": -2.12, "0": 1.15}, "formation_energy_with_fermi_level_in_mid_gap_eV": -0.13, "growth_for_these_energies": {"favours_the_defect": "most", "chemical_potentials_from_elements_at_0_K_eV": {"W": -3.97, "Ta": -6.08}, "in_equilibrium_with": ["solid Sr₂CoWO₆ from the Materials Project"]}, "unpaired_electrons": {"+1": 0, "0": 1}, "capture_of_a_carrier": {"charge_before": 0, "captures": "hole", "zero_phonon_line_eV": 3.27, "relaxation_energy_eV": 0.67, "mean_phonon_energy_meV": 92, "huang_rhys_factor": 7.3, "classical_barrier_to_nonradiative_capture_eV": 2.52, "emission_peak_if_radiative_eV": 2.6, "emission_width_at_300_K_eV": 0.6}}, "ground_state": {"method": "r²SCAN", "program": "our DFT code", "energy_above_hull_meV_per_atom": 0, "magnetic_order": "none"}, "notes_on_the_results": {"notes": ["Aligned by the mean electrostatic potential, HSE06's valence-band top lies 1.56 eV below r²SCAN's, and its conduction-band bottom 0.79 eV above r²SCAN's, whose gap is 1.62 eV with the supercell's settings. These values leave out spin–orbit coupling, which narrows the ground state's gap by 0.03 eV. Unless it is said below, a deep level stays put while those edges move, so its depth changes by that edge's shift.", "The formation energies and levels are from single points in our DFT code with r²SCAN, at the same k-point, on the structures that VASP relaxed: the perfect cell's and the defect's at a charge of +1, and also as the trapped electron distorts it. The elements' energies are our DFT code's too, as the chemical potentials are. The structures, the spins, the orbitals that decide which states count and the relaxation that follows a capture are VASP's. So are r²SCAN's own gap and band edges above, and the energy by which the perfect crystal traps a carrier, which therefore compares only roughly with the energies here.", "At the level (+1/0) the electron is localised on a single Co (one with 6 O neighbours). Its energy is taken from the orbital that it fills, in the distorted cell with that orbital empty, since r²SCAN would spread it out, and moves with the conduction-band bottom from r²SCAN to HSE06. It isn't known whether the defect can turn negative, since no starting structure put a second electron into the first one's distortion.", "At a charge of +1, it has 6 O at 1.92 Å, where Ta had 6 O at 1.97 Å. At a charge of 0 the defect has the localised electron. 68% of its orbital is on one Co, with 6% on one O nearby. The Co's 6 bonds to O, of 1.91 to 1.96 Å, lengthen by between 0.02 and 0.12 Å.", "At a charge of 0 the defect can capture a hole from the valence-band top, which frees 3.27 eV. The atoms then move, by 1.3 amu^½ Å in mass-weighted distance, and give 0.67 eV to phonons, so the emission peaks at 2.60 eV. Of that relaxation, 0.26 eV is the correction for the cell's size, mostly for the ions' polarisation beyond it. The motion and its forces are only those within the cell. By the forces that set off that motion, the phonons' mean energy is 92 meV, and so the Huang–Rhys factor is 7.3. That makes the band 0.58 eV wide at half its height in the cold, and 0.60 eV at 300 K. The two states' parabolas cross 2.5 eV up, which is the classical barrier to capture without light. Any error in HSE06's gap passes into these energies. Stiff modes rule the phonons' mean energy, so the Huang–Rhys factor is a lower bound. This isn't the light of a transition within W's own d or f shells, which wasn't calculated. The hole is taken from its band's edge, though by this method it first traps itself in this crystal, by 0.30 eV, which would lower the zero-phonon line by as much. In our tests in GaN, this method's emission peaks were 0.15 to 0.9 eV too low.", "Where W has a partly filled d or f shell, its levels are less sure, since r²SCAN misplaces such a shell. At a charge of −1 the extra electrons spread widely from each of the search's usual starting structures that settled in PBEsol, whose conduction band lies too low. So three distorted starting structures were relaxed again at a k-point where that band lies 0.19 eV higher. None gave a settled structure with those electrons localised in the gap. A DX centre isn't ruled out.", "Whether the perfect crystal traps an electron as deeply isn't known.", "O₂ is taken as no richer than at 1000 K and 1 bar, and all else is at 0 K. With the Fermi level less than 2.12 eV above the valence-band top its energy is below zero, so it would form until it had pushed the Fermi level back."]}, "run_times": {"this_property": ["Our DFT code, r²SCAN single point (10 atoms, 5×5×5 k-mesh): 5 s on 4 vCPUs (AMD EPYC).", "Our DFT code, HSE06 single point with band energies (10 atoms, 5×5×5 k-mesh, bands at 1 k-point): 11 s on 16 vCPUs (AMD EPYC).", "Our DFT code, r²SCAN single point with band energies (10 atoms, 6×6×6 k-mesh, bands at 4 k-points): 6 s on 4 vCPUs (AMD EPYC).", "Our DFT code, r²SCAN DFPT Γ-point phonons, permittivity and Born charges with their ground state (10 atoms, 5×5×5 k-mesh, further k-points of its own for the field's response): 27 s on 16 vCPUs (AMD EPYC).", "pydefect, finite-size charge corrections, 16 runs: 2 to 4 s each on 4 vCPUs (AMD EPYC), summing to 48 s.", "Our DFT code, r²SCAN single point, 3 runs (60 atoms, 1 k-point): from 20 s (charged cell) to 21 s on 4 vCPUs (Intel Xeon), summing to 62 s.", "Our DFT code, r²SCAN single point with band energies (10 atoms, 6×6×6 k-mesh, bands at 16 k-points): 8 s on 4 vCPUs (Intel Xeon).", "Its runs, timed or not, include those on the perfect crystal, and any on an element, but not those behind its hull of competing phases."]}}